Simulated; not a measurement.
{"title": "B in place of Ge, by its depth in Ge(001)-2×1", "sort": "surface segregation", "process": "epitaxy on Ge from the vapour, or its doping, pretreatment or contamination", "equation": "B (deep) + Ge (shallow) → B (shallow) + Ge (deep)", "surface": "Ge(001)-2×1: rows of dimers, four to a cell. It is clean.", "series": [{"series": "surface segregation, as the crystal changes (dopant: B; face: (001)-2×1; cover: none)", "what_changes": "the crystal", "here": "Ge, in a cell of four dimers"}, {"series": "surface segregation, as the dopant changes (crystal: Ge; face: (001)-2×1; cover: none; in a cell of four dimers)", "what_changes": "the dopant", "here": "B"}, {"series": "surface segregation, as the face changes (dopant: B; crystal: Ge; cover: none)", "what_changes": "the face", "here": "(001)-2×1, in a cell of four dimers"}, {"series": "surface segregation, as the cover changes (dopant: B; crystal: Ge; face: (001)-2×1; in a cell of four dimers)", "what_changes": "the cover", "here": "none"}, {"series": "surface segregation, as the strain changes (dopant: B; crystal: Ge; face: (001)-2×1; cover: none; in a cell of four dimers)", "what_changes": "the strain", "here": "none"}], "method": {"slab": "The slab has 14 atomic layers, and was built at the bulk's r²SCAN+rVV10 lattice constants. Its lowest two layers are held, as is the underside's ending of H. The top's reconstruction and cover were chosen, and weren't tested against others. The dopant was relaxed from the lattice's sites. No other form, such as an interstitial, was searched for. For this record DFT relaxed all but the 32 held atoms of the slab's 128 (BGe₁₁₁H₁₆), in a periodic cell of 11.31 by 11.31 Å at 90° (1.28 nm²) that is 32.5 Å high.", "dft": "Plane-wave PAW DFT in our DFT code, with a cutoff of 510 eV (around which the plane waves fade out), a 2×2 mesh of k-points shifted from Γ by 0.5 and 0.5 of a step, Gaussian smearing of 0.02 eV and a dipole correction. Structures were converged on r²SCAN+rVV10's own forces, to 0.03 eV/Å unless a doubt says otherwise, by our optimiser, in which a learned potential only chooses the next point. Each energy is then a single point with a search for lower electronic states, magnetic ones included. The values in HSE06-D3(BJ), rev-vdW-DF2 and RPBE are such single points on r²SCAN+rVV10's structures, and not those methods' own minima or saddles. RPBE has no dispersion term, so can put a state that dispersion binds, as it does a large adsorbed molecule, far too high.", "search": "Each slab was relaxed by DFT from the built lattice, with no search for rebuilt forms, so a lower form may exist.", "warnings": "The optimiser's points go through the program's interface for dynamics, which can warn of a trajectory's energy whenever the search jumps to an unrelated structure. A real change of electronic state at a given structure shows against its single point, and is then listed as a doubt."}, "known_errors": ["This sort of step missed our check against measurements. Against 6 measured segregation enthalpies on Si(001) and Ge(001), r²SCAN+rVV10 was off by 0.29 eV on average (53% of their mean size), and too low in 4. On the same structures the error was 0.30 eV (53%) in HSE06-D3(BJ), 0.26 eV (47%) in rev-vdW-DF2, 0.28 eV (51%) in RPBE. Of 9 differences over 0.3 eV between those cases, r²SCAN+rVV10 had the right sign in 8, and was off by 0.39 eV (72%) on average. The references are all one laboratory's, from growth that may not have reached equilibrium, and no compound was checked.", "On our structures, mostly of non-metals, VASP's single points repeated 133 of r²SCAN+rVV10's barriers to 0.008 eV on average (1% of their mean size), and 159 reaction energies to 0.012 eV (1%). A finer k-mesh moved such values by under 0.01 eV on average (under 1%), and by 0.17 eV at most.", "Segregation energies can depend more on the k-mesh than that average, where the dopant gives a carrier. A dopant can also give its carrier to the surface's own states, and its energy then needn't have levelled off by the deep reference's layer.", "Energies are electronic ones, extrapolated to no smearing, with no zero-point, thermal or entropy terms and no spin–orbit coupling. They hold for this slab and coverage, and the slab's size wasn't varied for this case."], "doubts": ["Some of these results are doubtful; see the notes after them."], "values": [{"quantity": "segregation energy to the top atomic layer", "definition": "The neutral slab's energy with the B atom there, less that with it in the ninth atomic layer, so it's negative where the shallower site is favoured. There is one B atom to 128 Å² of the face, so neither state is the dilute bulk's.", "eV": {"r²SCAN+rVV10": 0.06, "HSE06-D3(BJ)": 0.07, "rev-vdW-DF2": 0.45, "RPBE": 0.49}, "agreement": "The slab's 3 methods with dispersion agree on the sign, and span 0.39 eV. RPBE, without dispersion, has the same sign as r²SCAN+rVV10."}, {"quantity": "segregation energy to the second atomic layer", "definition": "As for the value before, at this site.", "eV": {"r²SCAN+rVV10": 0.0, "HSE06-D3(BJ)": -0.02, "rev-vdW-DF2": 0.27, "RPBE": 0.29}, "agreement": "The slab's 3 methods with dispersion lie on both sides of zero, and span 0.29 eV."}, {"quantity": "segregation energy to the third atomic layer (between the dimer rows)", "definition": "As for the value before, at this site.", "eV": {"r²SCAN+rVV10": 0.31, "HSE06-D3(BJ)": 0.29, "rev-vdW-DF2": 0.26, "RPBE": 0.24}, "agreement": "The slab's 3 methods with dispersion agree on the sign, and span 0.05 eV, or 16% of r²SCAN+rVV10's value. RPBE, without dispersion, has the same sign as r²SCAN+rVV10."}, {"quantity": "segregation energy to the third atomic layer (under a dimer row)", "definition": "As for the value before, at this site.", "eV": {"r²SCAN+rVV10": 0.04, "HSE06-D3(BJ)": 0.02, "rev-vdW-DF2": 0.05, "RPBE": 0.01}, "agreement": "The slab's 3 methods with dispersion agree on the sign, and span 0.03 eV."}, {"quantity": "segregation energy to the fourth atomic layer (between the dimer rows)", "definition": "As for the value before, at this site.", "eV": {"r²SCAN+rVV10": 0.21, "HSE06-D3(BJ)": 0.19, "rev-vdW-DF2": 0.18, "RPBE": 0.17}, "agreement": "The slab's 3 methods with dispersion agree on the sign, and span 0.03 eV, or 14% of r²SCAN+rVV10's value. RPBE, without dispersion, has the same sign as r²SCAN+rVV10."}, {"quantity": "segregation energy to the fourth atomic layer (under a dimer row)", "definition": "As for the value before, at this site.", "eV": {"r²SCAN+rVV10": -0.18, "HSE06-D3(BJ)": -0.2, "rev-vdW-DF2": -0.16, "RPBE": -0.18}, "agreement": "The slab's 3 methods with dispersion agree on the sign, and span 0.04 eV, or 22% of r²SCAN+rVV10's value. RPBE, without dispersion, has the same sign as r²SCAN+rVV10."}, {"quantity": "segregation energy to the sixth atomic layer", "definition": "As for the value before, at this site.", "eV": {"r²SCAN+rVV10": -0.01, "HSE06-D3(BJ)": -0.02, "rev-vdW-DF2": -0.01, "RPBE": -0.01}, "agreement": "The slab's 3 methods with dispersion agree on the sign, and span 0.01 eV."}], "notes": ["In HSE06-D3(BJ) the total moment of 8 of the states doesn't fit the number of electrons, since levels are partly filled over the k-points. A state with a gap may lie lower in that method."], "states": {"about": "All of these are r²SCAN+rVV10's, unless a key names another method. An atom's number is its place in the cell, and a bonded neighbour is any atom within about 1.3 times the sum of the covalent radii, which at a saddle can be a mere contact. Bader's charges are left out where their basins were doubtful, and on a slab with covalent bonds between like atoms, where their signs can mislead. Löwdin's are on another scale, and are too positive by the electrons that their orbitals miss, as their mean shows. Atoms' moments are Hirshfeld's. A slab's gap and edges are those of the whole thin slab at its k-points, surface states and underside included, so they aren't the material's own. Those points omit Γ, so they can overstate even the slab's gap, and serve only to compare states. The dipole is the whole cell's, and is positive where its positive end is on top.", "each": [{"state": "B in the top atomic layer", "formula": "BGe₁₁₁H₁₆", "forms_relaxed_by_dft": 2, "bonded_neighbours_Å": {"B6": "Ge8 2.04, Ge12 2.06, Ge13 2.06"}, "loewdin_charges_e": {"B6": -0.42, "mean of all atoms": 0.03}, "moments_muB": {"cell": 1.0, "Ge8": 0.32, "B6": 0.18}, "gap_eV": {"r²SCAN+rVV10": 0.26, "HSE06-D3(BJ)": 0.0}, "band_edges_from_the_vacuum_eV": {"r²SCAN+rVV10": {"highest_filled": -4.74, "lowest_empty": -4.49}}, "dipole_e_Å": -0.03, "positions_Å": "B6 6.33 6.32 24.53; Ge8 7.76 7.75 24.83; Ge12 7.02 4.45 24.01; Ge13 4.46 7.01 24.01"}, {"state": "B in the second atomic layer", "formula": "BGe₁₁₁H₁₆", "forms_relaxed_by_dft": 4, "bonded_neighbours_Å": {"B12": "Ge4 2.06, Ge6 2.08, Ge20 2.13, Ge22 2.26"}, "loewdin_charges_e": {"B12": -0.61, "mean of all atoms": 0.03}, "moments_muB": {"cell": 1.0, "Ge5": 0.4}, "gap_eV": {"r²SCAN+rVV10": 0.17, "HSE06-D3(BJ)": 0.0}, "band_edges_from_the_vacuum_eV": {"r²SCAN+rVV10": {"highest_filled": -4.73, "lowest_empty": -4.56}}, "dipole_e_Å": -0.03, "positions_Å": "Ge4 8.90 3.66 24.53; Ge6 6.44 6.17 24.59; B12 7.12 4.38 23.78; Ge20 5.82 3.03 22.76; Ge22 8.46 5.61 22.44"}, {"state": "B in the third atomic layer (between the dimer rows)", "formula": "BGe₁₁₁H₁₆", "forms_relaxed_by_dft": 2, "bonded_neighbours_Å": {"B20": "Ge9 2.16, Ge12 2.16, Ge26 2.16, Ge27 2.16"}, "loewdin_charges_e": {"B20": -0.56, "mean of all atoms": 0.03}, "gap_eV": {"r²SCAN+rVV10": 0.0, "HSE06-D3(BJ)": 0.0}, "dipole_e_Å": -0.26, "positions_Å": "Ge9 4.30 1.62 23.77; Ge12 7.02 4.03 23.77; B20 5.66 2.83 22.60; Ge26 6.89 1.54 21.37; Ge27 4.43 4.11 21.37"}, {"state": "B in the third atomic layer (under a dimer row)", "formula": "BGe₁₁₁H₁₆", "forms_relaxed_by_dft": 2, "bonded_neighbours_Å": {"B22": "Ge30 2.10, Ge28 2.10, Ge14 2.15, Ge12 2.15"}, "loewdin_charges_e": {"B22": -0.61, "mean of all atoms": 0.03}, "gap_eV": {"r²SCAN+rVV10": 0.0, "HSE06-D3(BJ)": 0.0}, "dipole_e_Å": -0.25, "positions_Å": "Ge12 7.39 4.42 23.66; Ge14 9.58 6.89 23.66; B22 8.49 5.66 22.29; Ge28 9.71 4.40 21.13; Ge30 7.26 6.91 21.13"}, {"state": "B in the fourth atomic layer (between the dimer rows)", "formula": "BGe₁₁₁H₁₆", "forms_relaxed_by_dft": 2, "bonded_neighbours_Å": {"B27": "Ge38 2.15, Ge35 2.15, Ge21 2.17, Ge20 2.17"}, "loewdin_charges_e": {"B27": -0.57, "mean of all atoms": 0.03}, "gap_eV": {"r²SCAN+rVV10": 0.0, "HSE06-D3(BJ)": 0.0}, "dipole_e_Å": -0.23, "positions_Å": "Ge20 5.48 3.01 22.45; Ge21 3.02 5.48 22.45; B27 4.26 4.26 21.16; Ge35 3.05 3.05 19.87; Ge38 5.48 5.48 19.88"}, {"state": "B in the fourth atomic layer (under a dimer row)", "formula": "BGe₁₁₁H₁₆", "forms_relaxed_by_dft": 2, "bonded_neighbours_Å": {"B30": "Ge40 2.11, Ge38 2.11, Ge22 2.12, Ge24 2.12"}, "loewdin_charges_e": {"B30": -0.62, "mean of all atoms": 0.03}, "gap_eV": {"r²SCAN+rVV10": 0.0, "HSE06-D3(BJ)": 0.0}, "dipole_e_Å": -0.22, "positions_Å": "Ge22 8.31 5.86 22.18; Ge24 5.86 8.31 22.18; B30 7.09 7.09 20.95; Ge38 5.81 5.82 19.84; Ge40 8.36 8.36 19.85"}, {"state": "B in the sixth atomic layer", "formula": "BGe₁₁₁H₁₆", "forms_relaxed_by_dft": 2, "bonded_neighbours_Å": {"B44": "Ge52 2.13, Ge54 2.14, Ge38 2.15, Ge36 2.15"}, "loewdin_charges_e": {"B44": -0.58, "mean of all atoms": 0.03}, "gap_eV": {"r²SCAN+rVV10": 0.0, "HSE06-D3(BJ)": 0.0}, "dipole_e_Å": -0.14, "positions_Å": "Ge36 8.26 2.96 19.49; Ge38 5.82 5.46 19.49; B44 7.05 4.22 18.24; Ge52 5.83 3.00 17.00; Ge54 8.31 5.48 17.06"}, {"state": "B in the ninth atomic layer", "formula": "BGe₁₁₁H₁₆", "forms_relaxed_by_dft": 2, "bonded_neighbours_Å": {"B70": "Ge59 2.13, Ge62 2.14, Ge76 2.15, Ge77 2.15"}, "loewdin_charges_e": {"B70": -0.58, "mean of all atoms": 0.03}, "gap_eV": {"r²SCAN+rVV10": 0.0, "HSE06-D3(BJ)": 0.0}, "dipole_e_Å": 0.02, "positions_Å": "Ge59 4.42 4.42 15.22; Ge62 6.90 6.90 15.25; B70 5.66 5.66 14.02; Ge76 6.91 4.42 12.77; Ge77 4.42 6.91 12.77"}]}, "notes_on_the_results": {"doubts": ["As DFT relaxed the state “B in the second atomic layer”, Ge4–Ge22 formed.", "The slab is bonded otherwise in the state “B in the second atomic layer” than in “B in the ninth atomic layer” (Ge4–Ge22 formed), so the energy between them includes that rebuilding."]}, "run_times": ["r²SCAN+rVV10 relaxation in our DFT code, with the learned potential PET-MAD choosing the steps, 18 runs (128 atoms): 250 to 1,027 s each on 32 vCPUs (AMD EPYC, Intel Xeon).", "r²SCAN+rVV10 single point in our DFT code, with a search for lower electronic states, 18 runs (128 atoms): 150 to 285 s each on 32 vCPUs (AMD EPYC, Intel Xeon).", "rev-vdW-DF2 single point in our DFT code, with a search for lower electronic states, 8 runs (128 atoms): 95 to 154 s each on 32 vCPUs (AMD EPYC).", "RPBE single point in our DFT code, with a search for lower electronic states, 8 runs (128 atoms): 89 to 144 s each on 32 vCPUs (AMD EPYC).", "HSE06-D3(BJ) single point in our DFT code, with a search for lower electronic states, 8 runs (128 atoms): 34 to 43 s each on one H200."]}